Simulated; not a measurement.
{"formula": "C24H37AuCl4O10", "space_group": "P-1", "property": "electric field gradients and quadrupole couplings", "method": {"name": "r²SCAN+rVV10", "program": "dft", "known_error": "These runs use's own PAW data, which differ from the ground state's."}, "notes": ["The gradients are for atoms at rest. Vzz is the tensor's principal value of largest size. A coupling is the size of eQVzz/h, for the isotope's tabulated quadrupole moment Q (Stone, IAEA, INDC(NDS)-0833, 2021). A site's number counts its element's sites in the structure's order.", "Spin–orbit coupling is left out, which can move the gradients at and beside Au. In our tests it moved some heavy elements' by next to nothing, and Bi's in Bi₂Se₃ by over half.", "Our tests had no ²H. Where water or a CH₃, NH₃ or NH₄ group turns, a measured coupling is an average, and can be far smaller."], "caution": "Some of these results are doubtful; see the notes after them.", "structure": {"cell": {"a": 7.578, "b": 8.305, "c": 11.622, "alpha": 85.76, "beta": 89.23, "gamma": 74.53}, "sites": [["Au", "1a", 0, 0, 0], ["H", "1h", 0.5, 0.5, 0.5], ["H", "2i", 0.0268, 0.563, 0.6381], ["H", "2i", 0.0643, 0.5897, 0.2876], ["H", "2i", 0.037, 0.1463, 0.7612], ["H", "2i", 0.108, 0.8376, 0.7703], ["H", "2i", 0.1666, 0.4983, 0.8278], ["H", "2i", 0.1928, 0.2957, 0.1847], ["H", "2i", 0.2268, 0.2797, 0.8144], ["H", "2i", 0.2598, 0.6846, 0.6059], ["H", "2i", 0.2717, 0.0118, 0.2757], ["H", "2i", 0.2974, 0.4162, 0.5039], ["H", "2i", 0.3335, 0.8376, 0.4303], ["H", "2i", 0.3518, 0.6782, 0.2507], ["H", "2i", 0.3574, 0.4922, 0.0918], ["H", "2i", 0.3904, 0.4242, 0.3809], ["H", "2i", 0.4064, 0.6069, 0.8798], ["H", "2i", 0.4092, 0.1797, 0.136], ["H", "2i", 0.4862, 0.0318, 0.3269], ["H", "2i", 0.504, 0.2895, 0.8649], ["C", "2i", 0.0605, 0.4338, 0.6747], ["C", "2i", 0.1013, 0.0798, 0.6884], ["C", "2i", 0.1406, 0.9055, 0.693], ["C", "2i", 0.1468, 0.1668, 0.5912], ["C", "2i", 0.2086, 0.4012, 0.766], ["C", "2i", 0.2248, 0.8198, 0.6009], ["C", "2i", 0.2273, 0.0799, 0.4959], ["C", "2i", 0.2681, 0.9064, 0.5019], ["C", "2i", 0.3353, 0.2352, 0.2108], ["C", "2i", 0.3442, 0.0994, 0.3049], ["C", "2i", 0.4645, 0.4614, 0.1584], ["C", "2i", 0.4788, 0.6215, 0.206], ["O", "2i", 0.1163, 0.3373, 0.5768], ["O", "2i", 0.256, 0.1787, 0.4031], ["O", "2i", 0.3661, 0.4794, 0.4549], ["O", "2i", 0.3766, 0.4062, 0.7117], ["O", "2i", 0.4166, 0.3574, 0.2504], ["Cl", "2i", 0.0531, 0.7133, 0.0101], ["Cl", "2i", 0.3074, 0.9737, 0.9816]], "relaxed_in": "r²SCAN+rVV10", "starting_structure": "a measured one from the Crystallography Open Database"}, "values": {"sites": {"Au": {"Vzz_1e21_V_per_m2": 8.28, "asymmetry": 0.65, "Vzz_axis": "at 89° to its shortest bond (to Cl)", "isotope": "197Au", "quadrupole_coupling_size_MHz": 110, "highest_NQR_line_MHz": 58.5}, "H1": {"Vzz_1e21_V_per_m2": -0.27, "asymmetry": 0.28, "isotope": "2H", "quadrupole_coupling_size_MHz": 0.019, "highest_NQR_line_MHz": 0.015}, "H2": {"Vzz_1e21_V_per_m2": 2.53, "asymmetry": 0.09, "isotope": "2H", "quadrupole_coupling_size_MHz": 0.175, "highest_NQR_line_MHz": 0.135}, "H3": {"Vzz_1e21_V_per_m2": 2.55, "asymmetry": 0.08, "isotope": "2H", "quadrupole_coupling_size_MHz": 0.176, "highest_NQR_line_MHz": 0.136}, "H4": {"Vzz_1e21_V_per_m2": 2.78, "asymmetry": 0.09, "isotope": "2H", "quadrupole_coupling_size_MHz": 0.192, "highest_NQR_line_MHz": 0.149}, "H5": {"Vzz_1e21_V_per_m2": 2.77, "asymmetry": 0.09, "isotope": "2H", "quadrupole_coupling_size_MHz": 0.191, "highest_NQR_line_MHz": 0.148}, "H6": {"Vzz_1e21_V_per_m2": 2.46, "asymmetry": 0.08, "isotope": "2H", "quadrupole_coupling_size_MHz": 0.17, "highest_NQR_line_MHz": 0.13}, "H7": {"Vzz_1e21_V_per_m2": 2.49, "asymmetry": 0.09, "isotope": "2H", "quadrupole_coupling_size_MHz": 0.172, "highest_NQR_line_MHz": 0.133}, "H8": {"Vzz_1e21_V_per_m2": 2.48, "asymmetry": 0.09, "isotope": "2H", "quadrupole_coupling_size_MHz": 0.171, "highest_NQR_line_MHz": 0.132}, "H9": {"Vzz_1e21_V_per_m2": 2.81, "asymmetry": 0.08, "isotope": "2H", "quadrupole_coupling_size_MHz": 0.194, "highest_NQR_line_MHz": 0.149}, "H10": {"Vzz_1e21_V_per_m2": 2.52, "asymmetry": 0.06, "isotope": "2H", "quadrupole_coupling_size_MHz": 0.174, "highest_NQR_line_MHz": 0.133}, "H11": {"Vzz_1e21_V_per_m2": 3.25, "asymmetry": 0.12, "isotope": "2H", "quadrupole_coupling_size_MHz": 0.225, "highest_NQR_line_MHz": 0.175}, "H12": {"Vzz_1e21_V_per_m2": 2.81, "asymmetry": 0.09, "isotope": "2H", "quadrupole_coupling_size_MHz": 0.194, "highest_NQR_line_MHz": 0.15}, "H13": {"Vzz_1e21_V_per_m2": 2.57, "asymmetry": 0.07, "isotope": "2H", "quadrupole_coupling_size_MHz": 0.178, "highest_NQR_line_MHz": 0.136}, "H14": {"Vzz_1e21_V_per_m2": 2.49, "asymmetry": 0.09, "isotope": "2H", "quadrupole_coupling_size_MHz": 0.172, "highest_NQR_line_MHz": 0.133}, "H15": {"Vzz_1e21_V_per_m2": 2.63, "asymmetry": 0.17, "isotope": "2H", "quadrupole_coupling_size_MHz": 0.182, "highest_NQR_line_MHz": 0.144}, "H16": {"Vzz_1e21_V_per_m2": 2.47, "asymmetry": 0.07, "isotope": "2H", "quadrupole_coupling_size_MHz": 0.171, "highest_NQR_line_MHz": 0.131}, "H17": {"Vzz_1e21_V_per_m2": 2.52, "asymmetry": 0.08, "isotope": "2H", "quadrupole_coupling_size_MHz": 0.174, "highest_NQR_line_MHz": 0.134}, "H18": {"Vzz_1e21_V_per_m2": 2.49, "asymmetry": 0.08, "isotope": "2H", "quadrupole_coupling_size_MHz": 0.172, "highest_NQR_line_MHz": 0.132}, "H19": {"Vzz_1e21_V_per_m2": 2.47, "asymmetry": 0.08, "isotope": "2H", "quadrupole_coupling_size_MHz": 0.171, "highest_NQR_line_MHz": 0.131}, "C1": {"Vzz_1e21_V_per_m2": 4.62, "asymmetry": 0.19}, "C2": {"Vzz_1e21_V_per_m2": 2.15, "asymmetry": 0.31}, "C3": {"Vzz_1e21_V_per_m2": 2.54, "asymmetry": 0.27}, "C4": {"Vzz_1e21_V_per_m2": -3.2, "asymmetry": 0.6}, "C5": {"Vzz_1e21_V_per_m2": 3.85, "asymmetry": 0.21}, "C6": {"Vzz_1e21_V_per_m2": 2.86, "asymmetry": 0.14}, "C7": {"Vzz_1e21_V_per_m2": -3.18, "asymmetry": 0.41}, "C8": {"Vzz_1e21_V_per_m2": 2.16, "asymmetry": 0.31}, "C9": {"Vzz_1e21_V_per_m2": 4.23, "asymmetry": 0.22}, "C10": {"Vzz_1e21_V_per_m2": 4.37, "asymmetry": 0.11}, "C11": {"Vzz_1e21_V_per_m2": 4.23, "asymmetry": 0.09}, "C12": {"Vzz_1e21_V_per_m2": 3.82, "asymmetry": 0.25}, "O1": {"Vzz_1e21_V_per_m2": 17.1, "asymmetry": 0.74, "isotope": "17O", "quadrupole_coupling_size_MHz": 10.6, "highest_NQR_line_MHz": 2.92}, "O2": {"Vzz_1e21_V_per_m2": 17.2, "asymmetry": 0.7, "isotope": "17O", "quadrupole_coupling_size_MHz": 10.7, "highest_NQR_line_MHz": 2.96}, "O3": {"Vzz_1e21_V_per_m2": -12.9, "asymmetry": 0.52, "isotope": "17O", "quadrupole_coupling_size_MHz": 7.99, "highest_NQR_line_MHz": 2.29}, "O4": {"Vzz_1e21_V_per_m2": -18.7, "asymmetry": 0.9, "isotope": "17O", "quadrupole_coupling_size_MHz": 11.6, "highest_NQR_line_MHz": 3.11}, "O5": {"Vzz_1e21_V_per_m2": -19.3, "asymmetry": 0.78, "isotope": "17O", "quadrupole_coupling_size_MHz": 11.9, "highest_NQR_line_MHz": 3.27}, "Cl1": {"Vzz_1e21_V_per_m2": 28.8, "asymmetry": 0.17, "isotope": "35Cl", "quadrupole_coupling_size_MHz": 56.8, "highest_NQR_line_MHz": 28.6}, "Cl2": {"Vzz_1e21_V_per_m2": 29.4, "asymmetry": 0.11, "isotope": "35Cl", "quadrupole_coupling_size_MHz": 58.1, "highest_NQR_line_MHz": 29.1}}}, "ground_state": {"method": "r²SCAN+rVV10", "program": "dft", "energy_above_hull_meV_per_atom": 211, "magnetic_order": "none"}, "notes_on_the_results": {"notes": ["By Löwdin's projections in the DFT code, Au's d orbitals hold 9.24 electrons, and dxy + dx²−y² − (dxz + dyz)/2 − dz² is −0.58, with z along the axis of Vzz. These counts move charge from anions to cations, so they compare only between sites with like neighbours, and to about 0.03 electron. A positive imbalance makes Vzz more positive, but uneven p orbitals, which aren't counted, often outweigh it.", "The gradient at Au is less sure than the known error says. Those of linear gold(I) were 11 to 38% too small, and those of square-planar gold(III) up to 1.9 mm/s off, most of all where the measured one is near zero.", "Where the asymmetry is near 1, Vzz's sign and axis say little.", "The remaining notes are on the crystal's structure and ground state.", "In r²SCAN+rVV10, a gap as narrow as this crystal's is often half the real one, or less."]}, "run_times": {"this_property": ["r²SCAN+rVV10 single point with electric field gradients (76 atoms, 60 k-points): 2.2 min on 4 vCPUs (Intel Xeon).", "r²SCAN+rVV10 single point (76 atoms, 60 k-points): 39 s on 16 vCPUs (AMD EPYC).", "Together these used 19 vCPU-minutes."]}}